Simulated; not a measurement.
{"formula": "Mg3Nb6O11", "space_group": "P-3m1", "property": "band gap", "method": {"name": "HSE06, without phonons or spin–orbit coupling, but for the values that name the coupling", "program": "dft", "known_error": "In our tests on 150 semiconductors to which it gave 1 to 4 eV, HSE06 missed the measured gap by 0.3 eV on average, and was up to about 1 eV too narrow in ionic ones."}, "values": {"band_gap_eV": 1.23, "gap_type": "indirect", "valence_top_at": "Γ", "conduction_bottom_at": "L", "least_direct_gap_eV": 1.69, "least_direct_gap_at": "L", "band_gap_with_spin_orbit_eV": 1.2}, "structure": {"cell": {"a": 6.049, "c": 7.467}, "sites": [["Mg", "1a", 0, 0, 0], ["Mg", "2d", "1/3", "2/3", 0.0764], ["Nb", "6i", 0.1544, 0.8456, 0.653], ["O", "2d", "1/3", "2/3", 0.8124], ["O", "3f", 0.5, 0, 0.5], ["O", "6i", 0.1559, 0.8441, 0.1733]], "relaxed_in": "r²SCAN", "starting_structure": "a measured one from the Crystallography Open Database"}, "ground_state": {"method": "r²SCAN", "program": "dft", "energy_above_hull_meV_per_atom": 0, "band_gap_eV": 0.5, "magnetic_order": "none"}, "notes_on_the_results": {"notes": ["The gap with spin–orbit coupling is HSE06's, less the 0.03 eV that the coupling takes from the gap in r²SCAN on this structure."]}, "run_times": {"this_property": ["HSE06 single point with band energies (20 atoms, 100 k-points, bands at 2 k-points): 99 s on 16 vCPUs (AMD EPYC).", "r²SCAN+SOC single point with band energies (20 atoms, 100 k-points, with a search for the band edges): 4.4 min on 16 vCPUs (AMD EPYC).", "Together these used 97 vCPU-minutes.", "Of these, the runs added for a study of the band edges with spin–orbit coupling used 71 vCPU-minutes."]}}